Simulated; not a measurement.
{"series": "abstraction by a radical, as the reaction changes (crystal: 4H-SiC; face: (11-20); cover of the other sites: H; other atom's group: H; at a surface Si atom)", "what_changes": "the reaction", "about": "These values are gathered from the members' own records, and the series may have further members that aren't given here. A pair of members is compared in the methods that have both. The methods disagree on it if two put it in opposite orders, each by more than any stated margin, and it's otherwise too close to tell if one is within that margin. Signs are counted likewise. A percentage is null where the mean size is within the margin. Agreement between methods doesn't show that they're right.", "quantities": [{"quantity": "the barrier from the lowest earlier minimum on the surface to the saddle, in eV", "methods_and_checks": [{"for": ["H(g) + CH₃* → CH₂* + H₂(g)", "H(g) + SiH₂Cl* → SiH₂* + HCl(g)", "H(g) + SiH₃* → SiH₂* + H₂(g)"], "about": "Plane-wave PAW DFT on slabs in the DFT code, with no zero-point terms. A learned potential proposed the structures, r²SCAN+rVV10 converged them, and any other method is a single point on those. This sort of step missed our check against measurements. Against 3 measured activation energies for an H atom to take hydrogen from silicon or diamond, with zero-point terms added and the lowest of our mechanisms for each, r²SCAN+rVV10 was off by 0.15 eV on average (131% of their mean size), and too low in each. Most of that error is diamond's, as silicon has almost no barrier. RPBE has no dispersion term, so can put a state that dispersion binds, as it does a large adsorbed molecule, far too high. The methods' agreement is therefore also counted without it."}, {"for": ["H(g) + CH₃* → CH₄(g)", "H(g) + Cl* → HCl(g)", "H(g) + F* → HF(g)", "H(g) + NH₂* → NH* + H₂(g)"], "about": "Plane-wave PAW DFT on slabs in the DFT code, with no zero-point terms. A learned potential proposed the structures, r²SCAN+rVV10 converged them, and any other method is a single point on those. This sort of step missed our check against measurements. Against 3 measured activation energies for an H atom to take hydrogen from silicon or diamond, with zero-point terms added and the lowest of our mechanisms for each, r²SCAN+rVV10 was off by 0.15 eV on average (131% of their mean size), and too low in each. Most of that error is diamond's, as silicon has almost no barrier. RPBE has no dispersion term, so can put a state that dispersion binds, as it does a large adsorbed molecule, far too high. The methods' agreement is therefore also counted without it. A value “on a cluster” is a hybrid's on the slab, corrected to the named method on a cluster that is cut from it, and so isn't independent of that hybrid's."}], "members": [{"member": "H(g) + CH₃* → CH₂* + H₂(g)", "note": "No path was found."}, {"member": "H(g) + CH₃* → CH₄(g)", "note": "Its radical was aimed by rule.", "r²SCAN+rVV10": 0.78, "CCSD(T) on a cluster": 1.1, "HSE06-D3(BJ)": 0.91, "rev-vdW-DF2": 0.65, "RPBE": 0.7, "ωB97M-V on a cluster": 1.08}, {"member": "H(g) + Cl* → HCl(g)", "r²SCAN+rVV10": 0.47, "CCSD(T) on a cluster": 0.75, "HSE06-D3(BJ)": 0.58, "rev-vdW-DF2": 0.31, "RPBE": 0.25, "ωB97M-V": 0.75}, {"member": "H(g) + F* → HF(g)", "note": "Its own record lists a doubt.", "r²SCAN+rVV10": 1.61, "CCSD(T) on a cluster": 2.03, "HSE06-D3(BJ)": 1.67, "rev-vdW-DF2": 1.26, "RPBE": 1.26, "ωB97M-V": 1.81}, {"member": "H(g) + NH₂* → NH* + H₂(g)", "r²SCAN+rVV10": 0.47, "CCSD(T) on a cluster": 0.69, "HSE06-D3(BJ)": 0.56, "rev-vdW-DF2": 0.36, "RPBE": 0.34, "ωB97M-V": 0.63}, {"member": "H(g) + SiH₂Cl* → SiH₂* + HCl(g)", "note": "No path was found."}, {"member": "H(g) + SiH₃* → SiH₂* + H₂(g)", "note": "No path was found."}], "agreement": {"margin": 0.03, "all methods but CCSD(T) on a cluster and RPBE and ωB97M-V on a cluster": {"on_each_member's_sign": {"agree": 4, "disagree": 0}, "on_each_pair's_order": {"agree": 5, "disagree": 1}}, "all methods": {"on_each_member's_sign": {"agree": 4, "disagree": 0}, "on_each_pair's_order": {"agree": 5, "disagree": 1}}, "HSE06-D3(BJ) against r²SCAN+rVV10": {"on_each_member's_sign": {"agree": 4, "disagree": 0}, "on_each_pair's_order": {"agree": 5, "disagree": 0, "too_close_to_tell": 1}, "mean_difference": 0.0975, "mean_absolute_difference_as_percent_of_the_mean_size": 11.7, "mean_absolute_difference_in_changes_between_members_as_percent_of_their_mean_size": 6.2}, "rev-vdW-DF2 against r²SCAN+rVV10": {"on_each_member's_sign": {"agree": 4, "disagree": 0}, "on_each_pair's_order": {"agree": 5, "disagree": 0, "too_close_to_tell": 1}, "mean_difference": -0.188, "mean_absolute_difference_as_percent_of_the_mean_size": 22.5, "mean_absolute_difference_in_changes_between_members_as_percent_of_their_mean_size": 20.1}, "ωB97M-V against r²SCAN+rVV10": {"on_each_member's_sign": {"agree": 3, "disagree": 0}, "on_each_pair's_order": {"agree": 2, "disagree": 0, "too_close_to_tell": 1}, "mean_difference": 0.213, "mean_absolute_difference_as_percent_of_the_mean_size": 25.1, "mean_absolute_difference_in_changes_between_members_as_percent_of_their_mean_size": 10.5}, "CCSD(T) on a cluster against r²SCAN+rVV10": {"on_each_member's_sign": {"agree": 4, "disagree": 0}, "on_each_pair's_order": {"agree": 5, "disagree": 0, "too_close_to_tell": 1}, "mean_difference": 0.31, "mean_absolute_difference_as_percent_of_the_mean_size": 37.2, "mean_absolute_difference_in_changes_between_members_as_percent_of_their_mean_size": 17.2}, "RPBE against r²SCAN+rVV10": {"on_each_member's_sign": {"agree": 4, "disagree": 0}, "on_each_pair's_order": {"agree": 5, "disagree": 0, "too_close_to_tell": 1}, "mean_difference": -0.195, "mean_absolute_difference_as_percent_of_the_mean_size": 23.4, "mean_absolute_difference_in_changes_between_members_as_percent_of_their_mean_size": 24.1}}}, {"quantity": "the largest rise on the whole way from the reactants to the products, any desorption included, in eV", "methods_and_checks": [{"for": ["H(g) + CH₃* → CH₂* + H₂(g)", "H(g) + SiH₂Cl* → SiH₂* + HCl(g)", "H(g) + SiH₃* → SiH₂* + H₂(g)"], "about": "Plane-wave PAW DFT on slabs in the DFT code, with no zero-point terms. A learned potential proposed the structures, r²SCAN+rVV10 converged them, and any other method is a single point on those. This sort of step missed our check against measurements. Against 3 measured activation energies for an H atom to take hydrogen from silicon or diamond, with zero-point terms added and the lowest of our mechanisms for each, r²SCAN+rVV10 was off by 0.15 eV on average (131% of their mean size), and too low in each. Most of that error is diamond's, as silicon has almost no barrier. RPBE has no dispersion term, so can put a state that dispersion binds, as it does a large adsorbed molecule, far too high. The methods' agreement is therefore also counted without it."}, {"for": ["H(g) + CH₃* → CH₄(g)", "H(g) + Cl* → HCl(g)", "H(g) + F* → HF(g)", "H(g) + NH₂* → NH* + H₂(g)"], "about": "Plane-wave PAW DFT on slabs in the DFT code, with no zero-point terms. A learned potential proposed the structures, r²SCAN+rVV10 converged them, and any other method is a single point on those. This sort of step missed our check against measurements. Against 3 measured activation energies for an H atom to take hydrogen from silicon or diamond, with zero-point terms added and the lowest of our mechanisms for each, r²SCAN+rVV10 was off by 0.15 eV on average (131% of their mean size), and too low in each. Most of that error is diamond's, as silicon has almost no barrier. RPBE has no dispersion term, so can put a state that dispersion binds, as it does a large adsorbed molecule, far too high. The methods' agreement is therefore also counted without it. A value “on a cluster” is a hybrid's on the slab, corrected to the named method on a cluster that is cut from it, and so isn't independent of that hybrid's."}], "members": [{"member": "H(g) + CH₃* → CH₂* + H₂(g)", "note": "No path was found."}, {"member": "H(g) + CH₃* → CH₄(g)", "note": "Its radical was aimed by rule.", "r²SCAN+rVV10": 0.78, "CCSD(T) on a cluster": 1.1, "HSE06-D3(BJ)": 0.91, "rev-vdW-DF2": 0.65, "RPBE": 0.74, "ωB97M-V on a cluster": 1.11}, {"member": "H(g) + Cl* → HCl(g)", "r²SCAN+rVV10": 0.47, "CCSD(T) on a cluster": 0.78, "HSE06-D3(BJ)": 0.58, "rev-vdW-DF2": 0.31, "RPBE": 0.33, "ωB97M-V": 0.8}, {"member": "H(g) + F* → HF(g)", "note": "Its own record lists a doubt.", "r²SCAN+rVV10": 1.61, "CCSD(T) on a cluster": 2.06, "HSE06-D3(BJ)": 1.67, "rev-vdW-DF2": 1.26, "RPBE": 1.33, "ωB97M-V": 1.85}, {"member": "H(g) + NH₂* → NH* + H₂(g)", "r²SCAN+rVV10": 0.47, "CCSD(T) on a cluster": 0.7, "HSE06-D3(BJ)": 0.56, "rev-vdW-DF2": 0.36, "RPBE": 0.44, "ωB97M-V": 0.68}, {"member": "H(g) + SiH₂Cl* → SiH₂* + HCl(g)", "note": "No path was found."}, {"member": "H(g) + SiH₃* → SiH₂* + H₂(g)", "note": "No path was found."}], "agreement": {"margin": 0.03, "all methods but CCSD(T) on a cluster and RPBE and ωB97M-V on a cluster": {"on_each_member's_sign": {"agree": 4, "disagree": 0}, "on_each_pair's_order": {"agree": 5, "disagree": 1}}, "all methods": {"on_each_member's_sign": {"agree": 4, "disagree": 0}, "on_each_pair's_order": {"agree": 5, "disagree": 1}}, "HSE06-D3(BJ) against r²SCAN+rVV10": {"on_each_member's_sign": {"agree": 4, "disagree": 0}, "on_each_pair's_order": {"agree": 5, "disagree": 0, "too_close_to_tell": 1}, "mean_difference": 0.0975, "mean_absolute_difference_as_percent_of_the_mean_size": 11.7, "mean_absolute_difference_in_changes_between_members_as_percent_of_their_mean_size": 6.2}, "rev-vdW-DF2 against r²SCAN+rVV10": {"on_each_member's_sign": {"agree": 4, "disagree": 0}, "on_each_pair's_order": {"agree": 5, "disagree": 0, "too_close_to_tell": 1}, "mean_difference": -0.188, "mean_absolute_difference_as_percent_of_the_mean_size": 22.5, "mean_absolute_difference_in_changes_between_members_as_percent_of_their_mean_size": 20.1}, "ωB97M-V against r²SCAN+rVV10": {"on_each_member's_sign": {"agree": 3, "disagree": 0}, "on_each_pair's_order": {"agree": 2, "disagree": 0, "too_close_to_tell": 1}, "mean_difference": 0.26, "mean_absolute_difference_as_percent_of_the_mean_size": 30.6, "mean_absolute_difference_in_changes_between_members_as_percent_of_their_mean_size": 10.5}, "CCSD(T) on a cluster against r²SCAN+rVV10": {"on_each_member's_sign": {"agree": 4, "disagree": 0}, "on_each_pair's_order": {"agree": 5, "disagree": 0, "too_close_to_tell": 1}, "mean_difference": 0.328, "mean_absolute_difference_as_percent_of_the_mean_size": 39.3, "mean_absolute_difference_in_changes_between_members_as_percent_of_their_mean_size": 18.0}, "RPBE against r²SCAN+rVV10": {"on_each_member's_sign": {"agree": 4, "disagree": 0}, "on_each_pair's_order": {"agree": 5, "disagree": 0, "too_close_to_tell": 1}, "mean_difference": -0.122, "mean_absolute_difference_as_percent_of_the_mean_size": 14.7, "mean_absolute_difference_in_changes_between_members_as_percent_of_their_mean_size": 22.8}}}, {"quantity": "the saddle's energy from the gas, in eV", "methods_and_checks": [{"for": ["H(g) + CH₃* → CH₂* + H₂(g)", "H(g) + SiH₂Cl* → SiH₂* + HCl(g)", "H(g) + SiH₃* → SiH₂* + H₂(g)"], "about": "Plane-wave PAW DFT on slabs in the DFT code, with no zero-point terms. A learned potential proposed the structures, r²SCAN+rVV10 converged them, and any other method is a single point on those. This sort of step missed our check against measurements. Against 3 measured activation energies for an H atom to take hydrogen from silicon or diamond, with zero-point terms added and the lowest of our mechanisms for each, r²SCAN+rVV10 was off by 0.15 eV on average (131% of their mean size), and too low in each. Most of that error is diamond's, as silicon has almost no barrier. RPBE has no dispersion term, so can put a state that dispersion binds, as it does a large adsorbed molecule, far too high. The methods' agreement is therefore also counted without it."}, {"for": ["H(g) + CH₃* → CH₄(g)", "H(g) + Cl* → HCl(g)", "H(g) + F* → HF(g)", "H(g) + NH₂* → NH* + H₂(g)"], "about": "Plane-wave PAW DFT on slabs in the DFT code, with no zero-point terms. A learned potential proposed the structures, r²SCAN+rVV10 converged them, and any other method is a single point on those. This sort of step missed our check against measurements. Against 3 measured activation energies for an H atom to take hydrogen from silicon or diamond, with zero-point terms added and the lowest of our mechanisms for each, r²SCAN+rVV10 was off by 0.15 eV on average (131% of their mean size), and too low in each. Most of that error is diamond's, as silicon has almost no barrier. RPBE has no dispersion term, so can put a state that dispersion binds, as it does a large adsorbed molecule, far too high. The methods' agreement is therefore also counted without it. A value “on a cluster” is a hybrid's on the slab, corrected to the named method on a cluster that is cut from it, and so isn't independent of that hybrid's."}], "members": [{"member": "H(g) + CH₃* → CH₂* + H₂(g)", "note": "No path was found."}, {"member": "H(g) + CH₃* → CH₄(g)", "note": "Its radical was aimed by rule.", "r²SCAN+rVV10": 0.75, "CCSD(T) on a cluster": 1.09, "HSE06-D3(BJ)": 0.9, "rev-vdW-DF2": 0.62, "RPBE": 0.74, "ωB97M-V": 1.12, "ωB97M-V on a cluster": 1.11}, {"member": "H(g) + Cl* → HCl(g)", "r²SCAN+rVV10": 0.4, "CCSD(T) on a cluster": 0.78, "HSE06-D3(BJ)": 0.56, "rev-vdW-DF2": 0.23, "RPBE": 0.33, "ωB97M-V": 0.8}, {"member": "H(g) + F* → HF(g)", "note": "Its own record lists a doubt.", "r²SCAN+rVV10": 1.54, "CCSD(T) on a cluster": 2.06, "HSE06-D3(BJ)": 1.64, "rev-vdW-DF2": 1.19, "RPBE": 1.33, "ωB97M-V": 1.85}, {"member": "H(g) + NH₂* → NH* + H₂(g)", "r²SCAN+rVV10": 0.35, "CCSD(T) on a cluster": 0.7, "HSE06-D3(BJ)": 0.55, "rev-vdW-DF2": 0.24, "RPBE": 0.44, "ωB97M-V": 0.68}, {"member": "H(g) + SiH₂Cl* → SiH₂* + HCl(g)", "note": "No path was found."}, {"member": "H(g) + SiH₃* → SiH₂* + H₂(g)", "note": "No path was found."}], "agreement": {"margin": 0.03, "all methods but CCSD(T) on a cluster and RPBE and ωB97M-V on a cluster": {"on_each_member's_sign": {"agree": 4, "disagree": 0}, "on_each_pair's_order": {"agree": 5, "disagree": 0, "too_close_to_tell": 1}}, "all methods": {"on_each_member's_sign": {"agree": 4, "disagree": 0}, "on_each_pair's_order": {"agree": 5, "disagree": 1}}, "HSE06-D3(BJ) against r²SCAN+rVV10": {"on_each_member's_sign": {"agree": 4, "disagree": 0}, "on_each_pair's_order": {"agree": 5, "disagree": 0, "too_close_to_tell": 1}, "mean_difference": 0.152, "mean_absolute_difference_as_percent_of_the_mean_size": 20.1, "mean_absolute_difference_in_changes_between_members_as_percent_of_their_mean_size": 7.9}, "rev-vdW-DF2 against r²SCAN+rVV10": {"on_each_member's_sign": {"agree": 4, "disagree": 0}, "on_each_pair's_order": {"agree": 5, "disagree": 0, "too_close_to_tell": 1}, "mean_difference": -0.19, "mean_absolute_difference_as_percent_of_the_mean_size": 25.0, "mean_absolute_difference_in_changes_between_members_as_percent_of_their_mean_size": 19.4}, "ωB97M-V against r²SCAN+rVV10": {"on_each_member's_sign": {"agree": 4, "disagree": 0}, "on_each_pair's_order": {"agree": 6, "disagree": 0}, "mean_difference": 0.353, "mean_absolute_difference_as_percent_of_the_mean_size": 46.4, "mean_absolute_difference_in_changes_between_members_as_percent_of_their_mean_size": 7.9}, "CCSD(T) on a cluster against r²SCAN+rVV10": {"on_each_member's_sign": {"agree": 4, "disagree": 0}, "on_each_pair's_order": {"agree": 6, "disagree": 0}, "mean_difference": 0.398, "mean_absolute_difference_as_percent_of_the_mean_size": 52.3, "mean_absolute_difference_in_changes_between_members_as_percent_of_their_mean_size": 14.5}, "RPBE against r²SCAN+rVV10": {"on_each_member's_sign": {"agree": 4, "disagree": 0}, "on_each_pair's_order": {"agree": 5, "disagree": 1}, "mean_difference": -0.05, "mean_absolute_difference_as_percent_of_the_mean_size": 12.5, "mean_absolute_difference_in_changes_between_members_as_percent_of_their_mean_size": 24.5}}}, {"quantity": "the adsorption energy, in eV", "methods_and_checks": [{"for": ["H(g) + CH₃* → CH₂* + H₂(g)", "H(g) + SiH₂Cl* → SiH₂* + HCl(g)"], "about": "Plane-wave PAW DFT on slabs in the DFT code, with no zero-point terms. A learned potential proposed the structures, r²SCAN+rVV10 converged them, and any other method is a single point on those. This sort of step missed our check against measurements. Against 3 measured activation energies for an H atom to take hydrogen from silicon or diamond, with zero-point terms added and the lowest of our mechanisms for each, r²SCAN+rVV10 was off by 0.15 eV on average (131% of their mean size), and too low in each. Most of that error is diamond's, as silicon has almost no barrier. RPBE has no dispersion term, so can put a state that dispersion binds, as it does a large adsorbed molecule, far too high. The methods' agreement is therefore also counted without it."}, {"for": ["H(g) + CH₃* → CH₄(g)", "H(g) + Cl* → HCl(g)", "H(g) + F* → HF(g)", "H(g) + NH₂* → NH* + H₂(g)"], "about": "Plane-wave PAW DFT on slabs in the DFT code, with no zero-point terms. A learned potential proposed the structures, r²SCAN+rVV10 converged them, and any other method is a single point on those. This sort of step missed our check against measurements. Against 3 measured activation energies for an H atom to take hydrogen from silicon or diamond, with zero-point terms added and the lowest of our mechanisms for each, r²SCAN+rVV10 was off by 0.15 eV on average (131% of their mean size), and too low in each. Most of that error is diamond's, as silicon has almost no barrier. RPBE has no dispersion term, so can put a state that dispersion binds, as it does a large adsorbed molecule, far too high. The methods' agreement is therefore also counted without it. A value “on a cluster” is a hybrid's on the slab, corrected to the named method on a cluster that is cut from it, and so isn't independent of that hybrid's."}], "members": [{"member": "H(g) + CH₃* → CH₂* + H₂(g)", "note": "Its own record lists a doubt.", "r²SCAN+rVV10": -0.03, "HSE06-D3(BJ)": -0.01, "rev-vdW-DF2": -0.03, "RPBE": 0.02, "ωB97M-V": 0.01}, {"member": "H(g) + CH₃* → CH₄(g)", "note": "Its radical was aimed by rule.", "r²SCAN+rVV10": -0.03, "CCSD(T) on a cluster": -0.01, "HSE06-D3(BJ)": -0.01, "rev-vdW-DF2": -0.03, "RPBE": 0.04, "ωB97M-V on a cluster": 0.03}, {"member": "H(g) + Cl* → HCl(g)", "r²SCAN+rVV10": -0.08, "CCSD(T) on a cluster": 0.03, "HSE06-D3(BJ)": -0.02, "rev-vdW-DF2": -0.08, "RPBE": 0.08, "ωB97M-V": 0.04}, {"member": "H(g) + F* → HF(g)", "note": "Its own record lists a doubt.", "r²SCAN+rVV10": -0.07, "CCSD(T) on a cluster": 0.02, "HSE06-D3(BJ)": -0.03, "rev-vdW-DF2": -0.07, "RPBE": 0.07, "ωB97M-V": 0.03}, {"member": "H(g) + NH₂* → NH* + H₂(g)", "r²SCAN+rVV10": -0.11, "CCSD(T) on a cluster": 0.01, "HSE06-D3(BJ)": -0.01, "rev-vdW-DF2": -0.12, "RPBE": 0.09, "ωB97M-V": 0.05}, {"member": "H(g) + SiH₂Cl* → SiH₂* + HCl(g)", "r²SCAN+rVV10": -0.03, "HSE06-D3(BJ)": -0.01, "rev-vdW-DF2": -0.03, "RPBE": 0.02, "ωB97M-V": 0.02}], "agreement": {"margin": 0.03, "all methods but RPBE and CCSD(T) on a cluster and ωB97M-V on a cluster": {"on_each_member's_sign": {"agree": 0, "disagree": 2, "too_close_to_tell": 4}, "on_each_pair's_order": {"agree": 0, "disagree": 1, "too_close_to_tell": 14}}, "all methods": {"on_each_member's_sign": {"agree": 0, "disagree": 3, "too_close_to_tell": 3}, "on_each_pair's_order": {"agree": 0, "disagree": 8, "too_close_to_tell": 7}}, "HSE06-D3(BJ) against r²SCAN+rVV10": {"on_each_member's_sign": {"agree": 0, "disagree": 0, "too_close_to_tell": 6}, "on_each_pair's_order": {"agree": 0, "disagree": 0, "too_close_to_tell": 15}, "mean_difference": 0.0433, "mean_absolute_difference_as_percent_of_the_mean_size": 74.3, "mean_absolute_difference_in_changes_between_members_as_percent_of_their_mean_size": 91.5}, "rev-vdW-DF2 against r²SCAN+rVV10": {"on_each_member's_sign": {"agree": 3, "disagree": 0, "too_close_to_tell": 3}, "on_each_pair's_order": {"agree": 10, "disagree": 0, "too_close_to_tell": 5}, "mean_difference": -0.00167, "mean_absolute_difference_as_percent_of_the_mean_size": 2.9, "mean_absolute_difference_in_changes_between_members_as_percent_of_their_mean_size": 8.5}, "ωB97M-V against r²SCAN+rVV10": {"on_each_member's_sign": {"agree": 0, "disagree": 2, "too_close_to_tell": 3}, "on_each_pair's_order": {"agree": 0, "disagree": 1, "too_close_to_tell": 9}, "mean_difference": 0.094, "mean_absolute_difference_as_percent_of_the_mean_size": 146.9, "mean_absolute_difference_in_changes_between_members_as_percent_of_their_mean_size": 147.6}, "RPBE against r²SCAN+rVV10": {"on_each_member's_sign": {"agree": 0, "disagree": 3, "too_close_to_tell": 3}, "on_each_pair's_order": {"agree": 0, "disagree": 8, "too_close_to_tell": 7}, "mean_difference": 0.112, "mean_absolute_difference_as_percent_of_the_mean_size": 191.4, "mean_absolute_difference_in_changes_between_members_as_percent_of_their_mean_size": 194.9}, "CCSD(T) on a cluster against r²SCAN+rVV10": {"on_each_member's_sign": {"agree": 0, "disagree": 0, "too_close_to_tell": 4}, "on_each_pair's_order": {"agree": 0, "disagree": 1, "too_close_to_tell": 5}, "mean_difference": 0.085, "mean_absolute_difference_as_percent_of_the_mean_size": 117.2, "mean_absolute_difference_in_changes_between_members_as_percent_of_their_mean_size": 128.0}}}, {"quantity": "the reaction energy, in eV", "methods_and_checks": [{"for": ["H(g) + CH₃* → CH₂* + H₂(g)", "H(g) + SiH₂Cl* → SiH₂* + HCl(g)", "H(g) + SiH₃* → SiH₂* + H₂(g)"], "about": "Plane-wave PAW DFT on slabs in the DFT code, with no zero-point terms. A learned potential proposed the structures, r²SCAN+rVV10 converged them, and any other method is a single point on those. This sort of step missed our check against measurements. Against 3 measured activation energies for an H atom to take hydrogen from silicon or diamond, with zero-point terms added and the lowest of our mechanisms for each, r²SCAN+rVV10 was off by 0.15 eV on average (131% of their mean size), and too low in each. Most of that error is diamond's, as silicon has almost no barrier. RPBE has no dispersion term, so can put a state that dispersion binds, as it does a large adsorbed molecule, far too high. The methods' agreement is therefore also counted without it."}, {"for": ["H(g) + CH₃* → CH₄(g)", "H(g) + Cl* → HCl(g)", "H(g) + F* → HF(g)", "H(g) + NH₂* → NH* + H₂(g)"], "about": "Plane-wave PAW DFT on slabs in the DFT code, with no zero-point terms. A learned potential proposed the structures, r²SCAN+rVV10 converged them, and any other method is a single point on those. This sort of step missed our check against measurements. Against 3 measured activation energies for an H atom to take hydrogen from silicon or diamond, with zero-point terms added and the lowest of our mechanisms for each, r²SCAN+rVV10 was off by 0.15 eV on average (131% of their mean size), and too low in each. Most of that error is diamond's, as silicon has almost no barrier. RPBE has no dispersion term, so can put a state that dispersion binds, as it does a large adsorbed molecule, far too high. The methods' agreement is therefore also counted without it. A value “on a cluster” is a hybrid's on the slab, corrected to the named method on a cluster that is cut from it, and so isn't independent of that hybrid's."}], "members": [{"member": "H(g) + CH₃* → CH₂* + H₂(g)", "note": "Its own record lists a doubt.", "r²SCAN+rVV10": -0.28, "HSE06-D3(BJ)": -0.07, "rev-vdW-DF2": -0.29, "RPBE": -0.28, "ωB97M-V": -0.1}, {"member": "H(g) + CH₃* → CH₄(g)", "note": "Its radical was aimed by rule.", "r²SCAN+rVV10": -1.07, "CCSD(T) on a cluster": -0.86, "HSE06-D3(BJ)": -0.89, "rev-vdW-DF2": -1.17, "RPBE": -1.51, "ωB97M-V": -0.82, "ωB97M-V on a cluster": -0.78}, {"member": "H(g) + Cl* → HCl(g)", "r²SCAN+rVV10": 0.24, "CCSD(T) on a cluster": 0.34, "HSE06-D3(BJ)": 0.4, "rev-vdW-DF2": 0.08, "RPBE": -0.24, "ωB97M-V": 0.45}, {"member": "H(g) + F* → HF(g)", "note": "Its own record lists a doubt.", "r²SCAN+rVV10": 0.75, "CCSD(T) on a cluster": 0.79, "HSE06-D3(BJ)": 0.7, "rev-vdW-DF2": 0.51, "RPBE": 0.33, "ωB97M-V": 0.89}, {"member": "H(g) + NH₂* → NH* + H₂(g)", "r²SCAN+rVV10": 0.11, "CCSD(T) on a cluster": 0.27, "HSE06-D3(BJ)": 0.32, "rev-vdW-DF2": 0.03, "RPBE": 0.01, "ωB97M-V": 0.3}, {"member": "H(g) + SiH₂Cl* → SiH₂* + HCl(g)", "r²SCAN+rVV10": 0.01, "HSE06-D3(BJ)": 0.07, "rev-vdW-DF2": -0.1, "RPBE": -0.27, "ωB97M-V": 0.17}, {"member": "H(g) + SiH₃* → SiH₂* + H₂(g)", "r²SCAN+rVV10": -0.88, "HSE06-D3(BJ)": -0.78, "rev-vdW-DF2": -0.96, "RPBE": -0.92, "ωB97M-V": -0.69}], "agreement": {"margin": 0.03, "all methods but RPBE and CCSD(T) on a cluster and ωB97M-V on a cluster": {"on_each_member's_sign": {"agree": 5, "disagree": 1, "too_close_to_tell": 1}, "on_each_pair's_order": {"agree": 21, "disagree": 0}}, "all methods": {"on_each_member's_sign": {"agree": 4, "disagree": 2, "too_close_to_tell": 1}, "on_each_pair's_order": {"agree": 18, "disagree": 1, "too_close_to_tell": 2}}, "HSE06-D3(BJ) against r²SCAN+rVV10": {"on_each_member's_sign": {"agree": 6, "disagree": 0, "too_close_to_tell": 1}, "on_each_pair's_order": {"agree": 21, "disagree": 0}, "mean_difference": 0.124, "mean_absolute_difference_as_percent_of_the_mean_size": 29.0, "mean_absolute_difference_in_changes_between_members_as_percent_of_their_mean_size": 14.3}, "rev-vdW-DF2 against r²SCAN+rVV10": {"on_each_member's_sign": {"agree": 5, "disagree": 0, "too_close_to_tell": 2}, "on_each_pair's_order": {"agree": 21, "disagree": 0}, "mean_difference": -0.111, "mean_absolute_difference_as_percent_of_the_mean_size": 23.4, "mean_absolute_difference_in_changes_between_members_as_percent_of_their_mean_size": 10.9}, "ωB97M-V against r²SCAN+rVV10": {"on_each_member's_sign": {"agree": 6, "disagree": 0, "too_close_to_tell": 1}, "on_each_pair's_order": {"agree": 21, "disagree": 0}, "mean_difference": 0.189, "mean_absolute_difference_as_percent_of_the_mean_size": 39.5, "mean_absolute_difference_in_changes_between_members_as_percent_of_their_mean_size": 5.4}, "RPBE against r²SCAN+rVV10": {"on_each_member's_sign": {"agree": 4, "disagree": 1, "too_close_to_tell": 2}, "on_each_pair's_order": {"agree": 18, "disagree": 1, "too_close_to_tell": 2}, "mean_difference": -0.251, "mean_absolute_difference_as_percent_of_the_mean_size": 52.7, "mean_absolute_difference_in_changes_between_members_as_percent_of_their_mean_size": 31.6}, "CCSD(T) on a cluster against r²SCAN+rVV10": {"on_each_member's_sign": {"agree": 4, "disagree": 0}, "on_each_pair's_order": {"agree": 6, "disagree": 0}, "mean_difference": 0.128, "mean_absolute_difference_as_percent_of_the_mean_size": 23.5, "mean_absolute_difference_in_changes_between_members_as_percent_of_their_mean_size": 10.2}}}]}